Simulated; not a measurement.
{"formula": "BaCoSi2", "space_group": "Pmmn", "property": "optical response and colour of a metal", "method": {"name": "r²SCAN", "program": "dft", "known_error": "In our tests on 21 metals, its reflectance near 633 nm missed the measured one by 4 percentage points in the median, but by 19 to 28 in copper, TiN and AuAl₂, and in an earlier test by 38 in VN."}, "notes": ["The spectrum is that of independent particles, without local fields or spin–orbit coupling. The free electrons' damping isn't calculated, but taken as 0.1 eV. The transitions between bands are smeared by 0.1 eV, and their lifetimes, which would smooth peaks and dips, are left out.", "The lowest plasmon is taken as the first energy at which ε₁ rises through zero with an ε₂ under 2, or under 5 if that zero is sharp. The strongest peak of energy loss can lie far higher. Over 8 eV ε₁ often grazes zero, so the plasmon can be many eV wide, and another zero could have counted. Its energy hasn't been tested against measurement.", "The remaining notes are on the crystal's structure and ground state.", "r²SCAN puts the magnetic metals Cr, Fe and Co too low in energy beside many of their compounds, so one that has been made can seem unstable, most of all where that element is among its competing phases."], "structure": {"origin_choice": 2, "cell": {"a": 3.872, "b": 6.454, "c": 6.472}, "sites": [["Ba", "2a", 0.25, 0.25, 0.1098], ["Co", "2b", 0.25, 0.75, 0.4212], ["Si", "4e", 0.25, 0.0547, 0.6127]], "relaxed_in": "r²SCAN", "starting_structure": "a calculated one from the Alexandria database"}, "values": {"unscreened_plasma_energy_of_free_electrons_eV": 3.6, "least_unscreened_plasma_energy_over_polarisations_eV": 1.11, "polarisation_of_plasmon_and_onset": "along a", "lowest_plasmon_eV": 12.57, "interband_onset_eV": null, "reflectance_percent": {"450 nm": 35, "550 nm": 44, "633 nm": 53, "650 nm": 53}, "permittivity_at_633_nm": {"ε1": -1.8, "ε2": 13}, "dip_in_reflectance": {"wavelength_nm": 440, "reflectance_percent": 34}, "interband_ε2": {"0.5 eV": 23, "0.75 eV": 31, "1 eV": 23, "1.25 eV": 17, "1.5 eV": 16, "2 eV": 12, "3 eV": 8.4, "5 eV": 7.3}, "plasmonic_quality_−ε1/ε2_at_633_nm": 0.14, "colour_CIELAB": {"L*": 73, "a*": 4, "b*": 11, "C*": 12}, "sunlight_absorbed_by_an_opaque_piece_percent": 50, "daylight_through_a_10_nm_film_percent": 39, "width_of_hyperbolic_range_eV": 0.19, "absorption_of_a_small_sphere_in_water_um2_per_um3": {"400 to 700 nm": 20, "700 to 1350 nm": 4.9}, "mean_interband_ε2_from_800_to_2500_nm": 22}, "ground_state": {"method": "r²SCAN", "program": "dft", "energy_above_hull_meV_per_atom": 44, "magnetic_order": "none"}, "notes_on_the_results": {"notes": ["A reflectance is a flat surface's at normal incidence, and the colour is that of its mirror reflection in daylight. They and ε are means over polarisations. The film is free-standing, and the sunlight is AM1.5G. The sphere is far smaller than the wavelength, and a value for a range is a mean over photon energy. The dip is the lowest clear local minimum from 390 to 750 nm, and its place is only rough.", "The crystal is so anisotropic that the film is calculated from the whole tensor of ε, and not from its mean. The film's value is the daylight that passes through flat grains which are much wider than the wavelength, averaged over all their orientations, for unpolarised light that falls face on. A single crystal 10 nm thick would pass 34 to 45%, depending on its orientation. A film whose grains are far smaller than its thickness would pass 40%, by Bruggeman's effective medium. We haven't tested either model of the grains against a measured film, and grains of a size between them can give a value outside both.", "The free electrons' plasma energy is 3.60 eV (5.0 along a, 3.6 along b and 1.1 along c). The plasmon is given for light polarised along a, where the crystal conducts best. That polarisation's ε₁ first rises through zero at 2.74 eV, but with an ε₂ of 6.2 that is too damped to count as a plasmon. The lowest zero that is sharp, or has little loss, is the plasmon at 12.57 eV.", "Up to 8 eV, the mean ε₂ of the transitions between bands has local peaks of 31 at 0.8 eV and 10 at 3.8 eV. For light polarised along a, the ε₂ of the transitions between bands is already over 1 at 0.3 eV, the lowest energy that is looked at, so no onset is given. A clear window, in which it stays under 1 just above the plasmon, is looked for only where the plasmon lies under 5 eV.", "At 633 nm, by axis, ε is −8.9 + 11i along a, −6.2 + 19i along b and 9.7 + 8.4i along c. Depending on the polarisation, it reflects 65% along a, 60% along b and 35% along c, a contrast of 30 points.", "The absorption of a small sphere of it in water has no strong, clear peak between 0.5 and 5 eV, but rises to 52 μm² per μm³ by 5 eV. The sphere's plasmon needs ε₁ near −3.5 and a small ε₂.", "From 0.38 eV to 0.57 eV the crystal is hyperbolic: ε₁ is negative for one polarisation and positive for another, and in both larger in size than ε₂. The loss matters least at 0.52 eV, where ε is −62 + 50i along a, −3.5 + 38i along b and 9.4 + 7.8i along c. Its lower end is set by the positive ε₁, and just beyond it ε is 8.0 + 8.2i along c. Its upper end is set by the negative ε₁, and just beyond it ε is −43 + 44i along a."]}, "run_times": {"this_property": ["r²SCAN single point with independent-particle optics (8 atoms, 350 k-points, 175-point k-mesh for the optics, 103 bands, k·p interpolation between the k-points): 86 s on 4 vCPUs (AMD EPYC)."]}}